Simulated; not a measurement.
{"formula": "Zn2SiTe4", "space_group": "I-42m", "property": "Bader charges", "method": {"name": "r²SCAN+rVV10, with Bader's analysis of the density", "program": "our DFT code", "known_error": "In our tests on over 100 crystals, our DFT code's and VASP's mean charges of an element differed by 0.01 e in the median, and by about 0.3 e at most, in perchlorates, where our DFT code's match a calculation with all the electrons."}, "notes": ["A Bader charge is not an oxidation state: in a salt it's usually smaller, and in an alloy it also counts how the atoms share the space.", "Our own script averages the atoms' charges, and gives any maximum of the density on a bond between two like atoms of a non-metal or metalloid to those atoms.", "The values leave out spin–orbit coupling.", "The remaining notes are on the crystal's structure and ground state.", "The gap in r²SCAN+rVV10 is typically 20 to 30% too narrow, by our tests.", "With spin–orbit coupling a gap in r²SCAN+rVV10 is usually too narrow, so it needn't be nearer the real one than the gap without."], "values": {"mean_charges_e": {"Zn": 0.57, "Si": 0.9, "Te": -0.51}, "mean_basin_volumes_Å3": {"Zn": 17.0, "Si": 16.4, "Te": 39.5}}, "structure": {"cell": {"a": 6.09, "c": 11.241}, "sites": [["Zn", "4d", 0, 0.5, 0.25], ["Si", "2a", 0, 0, 0], ["Te", "8i", 0.2474, 0.2474, 0.3856]], "relaxed_in": "r²SCAN+rVV10", "starting_structure": "a calculated one, made by putting other elements into a structure from the Materials Project or the Crystallography Open Database and relaxing it with the learned potential PET-OMat"}, "ground_state": {"method": "r²SCAN+rVV10", "program": "our DFT code", "energy_above_hull_meV_per_atom": 13, "magnetic_order": "none"}, "run_times": {"this_property": ["Our DFT code, r²SCAN+rVV10 single point with Bader charges (7 atoms, 200 k-points): 20 s on 4 vCPUs (AMD EPYC)."]}}